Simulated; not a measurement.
{"formula": "Rb2NaSrCl5", "space_group": "Cmc2_1", "property": "relaxed structure and formation energy", "method": {"name": "r²SCAN+rVV10", "program": "dft"}, "notes": ["A learned potential took the relaxation's first steps, and DFT finished it. No distortion of lower symmetry was looked for, except any that an order of spins or orbitals brings, so the crystal may be unstable against one.", "The hull is built from a list of measured and predicted phases of these elements, in the same method. Most of those were relaxed by a learned potential and then loosely by DFT, which in a few left the potential's cell as it was.", "A label such as Rb1 counts that element's sites, in the structure's order.", "The formation energy is relative to bcc Rb, bcc Na, fcc Sr (ferromagnetic in r²SCAN+rVV10, unlike the real metal; the moments lower that metal by about 8 meV per Sr atom) and Cl₂ molecules.", "Our list of phases has no other structure of this formula, so none was compared.", "The gap of a halide in r²SCAN+rVV10 is typically 25 to 35% too narrow, by our tests."], "structure": {"cell": {"a": 4.428, "b": 18.71, "c": 13.029}, "sites": [["Rb", "4a", 0, 0.1083, 0], ["Rb", "4a", 0, 0.1253, 0.3985], ["Na", "4a", 0, 0.4881, 0.2203], ["Sr", "4a", 0, 0.2128, 0.6885], ["Cl", "4a", 0, 0.063, 0.6456], ["Cl", "4a", 0, 0.2817, 0.0432], ["Cl", "4a", 0, 0.3026, 0.3312], ["Cl", "4a", 0, 0.3662, 0.695], ["Cl", "4a", 0, 0.5012, 0.4201]], "relaxed_in": "r²SCAN+rVV10", "before_relaxation": {"source": "a calculated one from the Alexandria database", "space_group": "Cmc2_1", "cell": {"a": 4.474, "b": 18.831, "c": 14.021}, "sites": [["Rb", "4a", 0, 0.104, 0], ["Rb", "4a", 0, 0.1275, 0.3917], ["Na", "4a", 0, 0.4852, 0.2182], ["Sr", "4a", 0, 0.2136, 0.676], ["Cl", "4a", 0, 0.0627, 0.6366], ["Cl", "4a", 0, 0.2792, 0.0379], ["Cl", "4a", 0, 0.3011, 0.3095], ["Cl", "4a", 0, 0.3674, 0.6866], ["Cl", "4a", 0, 0.4998, 0.4057]]}}, "values": {"formation_energy_eV_per_atom": -2.439, "energy_above_hull_meV_per_atom": 41, "cohesive_energy_eV_per_atom": 3.69, "band_gap_eV": 5.46, "gap_is_direct": true, "least_direct_gap_eV": 5.46, "density_g_per_cm3": 2.82, "volume_Å3_per_atom": 29.98, "magnetic_order": "none", "dimensions_of_bonding": 3, "is_polar": true, "nearest_neighbours_Å": {"Na–Cl": 2.6, "Sr–Cl": 2.86, "Rb–Cl": 3.19}, "neighbours": {"Rb1": "8 Cl at 3.19 to 3.72 Å", "Rb2": "8 Cl at 3.22 to 3.46 Å", "Na": "4 Cl (2 at 2.60, 1 at 2.61 and 1 at 2.75 Å) [NaCl₄ tetrahedron, angles 92 to 117°]", "Sr": "6 Cl at 2.86 to 2.92 Å [SrCl₆ octahedron, angles 81 to 99°]", "Cl1": "2 Na at 2.60 Å, 1 Sr at 2.86 Å and 2 Rb at 3.42 and 3.72 Å", "Cl2 and Cl3": "2 Sr at 2.91 to 2.92 Å (99° apart) and 3 Rb at 3.29 to 3.54 Å", "Cl4": "1 Na at 2.75 Å, 1 Sr at 2.87 Å and 4 Rb (2 at 3.40 and 2 at 3.46 Å)", "Cl5": "1 Na at 2.61 Å and 4 Rb (2 at 3.19 and 2 at 3.22 Å)"}, "lowest_mixture_of_other_formulas": [{"formula": "RbSr2Cl5", "space_group": "P2_1/c", "share_of_atoms": 0.444, "formation_energy_eV_per_atom": -2.795, "structure_is_from": "the Materials Project"}, {"formula": "RbCl", "space_group": "Pm-3m", "share_of_atoms": 0.333, "formation_energy_eV_per_atom": -2.282, "structure_is_from": "the Materials Project"}, {"formula": "NaCl", "space_group": "Fm-3m", "share_of_atoms": 0.222, "formation_energy_eV_per_atom": -2.147, "structure_is_from": "the Materials Project"}], "energy_above_that_mixture_meV_per_atom": 41}, "notes_on_the_results": {"notes": ["Through its 4 Cl, Na shares corners with 2 Na (Na–Cl–Na 117°) and 3 Sr. Through its 6 Cl, Sr shares edges with 2 Sr, and corners with 3 Na. That count leaves out Rb.", "The RbCl in the mixture lies 5 meV per atom below its usual form, which is in space group Fm-3m (COD 9009736).", "No moments survive from a start with parallel spins.", "The band gap is direct, at Γ."], "on_the_method": {"known_error": "On compounds with a large volume per atom in our tests, it missed measured formation enthalpies by 0.06 eV per atom and volumes by 1.7% on average. Its competing phases and elements may have used any of our builds. Put on one zero, their energies agreed within 0.13 meV per atom in nine of ten, but about one magnetic run in fifty ended in another state."}}, "run_times": {"relaxation_and_ground_state": ["The learned potential PET-MAD, first guess at the structure, which DFT may not use (18 atoms): 10 s on 4 vCPUs (AMD EPYC).", "r²SCAN+rVV10 single point (18 atoms, 20 k-points, spin-polarised): 47 s on 4 vCPUs (Intel Xeon).", "r²SCAN+rVV10 single point (18 atoms, 80 k-points): 23 s on 16 vCPUs (Intel Xeon).", "r²SCAN+rVV10 relaxation (18 atoms, 20 k-points, 6 steps): 18 s on 16 vCPUs (Intel Xeon).", "r²SCAN+rVV10 single point with band energies (18 atoms, 20 k-points, bands at 48 k-points): 25 s on 16 vCPUs (Intel Xeon).", "r²SCAN+rVV10 single point with band energies (18 atoms, 20 k-points, bands at 4 k-points): 29 s on 4 vCPUs (Intel Xeon).", "Together these used 23 vCPU-minutes."]}}